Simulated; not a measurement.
{"formula": "C9H6O4Zn", "space_group": "P2_1/c", "property": "band gap", "method": {"name": "HSE06, without phonons or spin–orbit coupling, but for the values that name the coupling", "program": "dft", "known_error": "In our tests on 150 semiconductors to which it gave 1 to 4 eV, HSE06 missed the measured gap by 0.3 eV on average, and was up to about 1 eV too narrow in ionic ones."}, "notes": ["HSE06's band edges were sought on its k-mesh, at points where the ground state's bands lie at or near their edges, and where its own levels pointed to a narrower gap. So a place that symmetry doesn't fix is usually taken from those bands, and is only rough.", "Coordinates of k are in the reciprocal axes of the conventional cell."], "caution": "The crystal's structure or ground state is in some doubt; see the notes after the results.", "structure": {"cell": {"a": 4.505, "b": 11.424, "c": 15.211, "beta": 93.11}, "sites": [["Zn", "4e", 0.1822, 0.1259, 0.0002], ["H", "4e", -0.1201, 0.5585, 0.0892], ["H", "4e", 0.066, 0.1329, 0.3099], ["H", "4e", 0.0906, 0.7098, 0.764], ["H", "4e", 0.1536, 0.6693, 0.1017], ["H", "4e", 0.2592, 0.0872, 0.5422], ["H", "4e", 0.3399, 0.576, 0.2958], ["C", "4e", 0.048, 0.5967, 0.1348], ["C", "4e", 0.2229, 0.5573, 0.6348], ["C", "4e", 0.2714, 0.6514, 0.7832], ["C", "4e", 0.3147, 0.7526, 0.4314], ["C", "4e", 0.2757, 0.5077, 0.1645], ["C", "4e", 0.3658, 0.5675, 0.7246], ["C", "4e", 0.4113, 0.659, 0.867], ["C", "4e", 0.3638, 0.0799, 0.6078], ["C", "4e", 0.4094, 0.5112, 0.2491], ["O", "4e", 0.0167, 0.1129, 0.8821], ["O", "4e", 0.0663, 0.7036, 0.4147], ["O", "4e", 0.3485, 0.0067, 0.0799], ["O", "4e", 0.4774, 0.7328, 0.5006]], "relaxed_in": "r²SCAN+rVV10", "starting_structure": "a measured one from the Crystallography Open Database"}, "values": {"band_gap_eV": 3.99, "gap_type": "indirect", "valence_top_at": "zone-boundary point k = (0.5, 0, 0)", "conduction_bottom_at": "Γ", "least_direct_gap_eV": 4.28, "least_direct_gap_at": "near k = (0.5, 0.22, −0.07)", "band_gap_with_spin_orbit_eV": 3.99}, "ground_state": {"method": "r²SCAN+rVV10", "program": "dft", "energy_above_hull_meV_per_atom": 159, "band_gap_eV": 3.24, "magnetic_order": "none"}, "notes_on_the_results": {"notes": ["Spin–orbit coupling doesn't change the gap in r²SCAN on this structure, and so is taken not to change HSE06's.", "The remaining notes are on the crystal's structure and ground state.", "Its volume ends 7% smaller than in the measured structure from which it began."]}, "run_times": {"this_property": ["HSE06 single point with band energies (80 atoms, 8 k-points, bands at 5 k-points): 74 s on 32 vCPUs (Intel Xeon).", "r²SCAN single point, 2 runs (80 atoms): 10 s (12 k-points) and 19 s (60 k-points) on 16 vCPUs (AMD EPYC).", "r²SCAN single point with band energies, 3 runs (80 atoms, 12 k-points): from 20 s (bands at 26 k-points) to 36 s (bands at 55 k-points) on 16 vCPUs (AMD EPYC), summing to 78 s.", "r²SCAN+SOC single point with band energies (80 atoms, 12 k-points, with a search for the band edges over many further k-points): 50 s on 16 vCPUs (AMD EPYC).", "Together these used 81 vCPU-minutes.", "Of these, the runs added for a study of the band edges with spin–orbit coupling (methods run: r²SCAN, r²SCAN+SOC) used 42 vCPU-minutes.", "A calculation may also rest on runs that weren't added for it."]}}